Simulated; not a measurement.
{"subject": "Segregation of Si in place of Ru to the Σ5 (210)[001] symmetric tilt boundary of RuAl (CsCl type)", "series": ["Guests in place of Ru at the Σ5 (210)[001] symmetric tilt boundary of RuAl (CsCl type), in which the guest changes", "Si in place of Ru at the grain boundaries of RuAl (CsCl type), in which the boundary changes"], "method": "Plane-wave PAW r²SCAN, at a cutoff of 450 eV, with no spin–orbit coupling, zero-point energy or entropy. The periodic cell has 204 sites and one guest for every 1.19 nm² of the boundary, 8.9 Å from its images. Its size is fixed, and its second boundary, whose atoms are held, is 11.6 Å away. The learned potential PET-MAD proposed forms at the boundary from 59 starts. r²SCAN relaxed 4 of those forms, mostly the likeliest to be lowest. The perfect crystal, in a cell of 128 sites, was searched likewise. Throughout, the perfect crystal included, the guest replaces one Ru atom. It may prefer another sort of site, which isn't compared here. A guest beside a vacancy wasn't tried, and a large one may lie lower there. Relaxations ran to 0.015 eV/Å, looser than the program's default, on 3 k-points with a Gaussian smearing of 0.25 eV. Each energy is a single point on 20 k-points, at a smearing of 0.15 eV, with a search for lower electronic states, extrapolated to no smearing. In those the program solves a few k-points and interpolates to the rest, which isn't its default, and the search's trials take a coarser mesh. The other cells' meshes are about as dense. The other methods are such single points on r²SCAN's lowest structures, scaled to their own volume of RuAl: PBEsol (360 eV, lengths × 0.9975) and RPBE (360 eV, lengths × 1.0131). Neighbours are an element's atoms up to 1.25 times as far as its nearest. A segregation energy is a form's energy less that of the guest's lowest form in the perfect crystal, so a negative one means that the boundary binds it. The perfect crystal's lowest form was also relaxed in r²SCAN in a cell of 432 sites. That changes its lowest energy by -0.11 eV in r²SCAN, and the segregation energies count from there. PBEsol and RPBE take r²SCAN's change. Whether the guest would dissolve or precipitate isn't tested.", "known_errors": "In our tests on 6 cases in conducting compounds, twice the area moved the lowest segregation energy by 0.03 eV on average (3% of the mean size, and at most 0.05 eV), and the change in the work of separation by 0.02 eV on average (2% of the mean size, and at most 0.03 eV). Harder searches on other potentials found a form over 0.05 eV lower, in the bulk or at the boundary, in 1 of 20 random cases, and on the faces in 1 of 20. The wider cells were of NiAl, RuAl and TiN, the searches were in those, ZrN and TaN, and neither had a silicide or an antisite. ", "lab_check": "Too few measurements could be compared to pass or fail our segregation energies in conducting compounds. Against the only one, a loosely measured free energy in NiAl, r²SCAN bound the guest too strongly, by 438% of the measured size.", "clean_boundary": {"method": "r²SCAN", "crystal": "CsCl type", "sigma": 5, "disorientation_deg": 36.87, "energy_J_m2": 1.198, "excess_volume_A": 0.22, "work_of_separation_J_m2": 3.83, "roomiest_hole_radius_A": 2.08, "roomiest_hole_radius_in_the_bulk_A": 1.67, "repeat_in_coincidence_cells": 2, "found_by": "A search of 1,671 trials on interatomic potentials, ranked by the learned PET-MAD, varied the grains' slide, the boundary's number of atoms and its repeat, at the crystal's composition. r²SCAN relaxed the lowest candidates, and this is the lowest of those that ended soundly, or the simplest that ties with it."}, "in_the_perfect_crystal": [{"form": "in place of Ru", "r²SCAN": {"site_without_the_guest": {"neighbours": "8 Al at a mean 2.58 Å and 6 Ru at a mean 2.98 Å", "Voronoi_volume_A3": 13.3}, "guest_to_neighbours_A": {"Al": [2.71, 2.71, 2.71, 2.71, 2.71, 2.71, 2.71, 2.71], "Ru": [2.87, 2.88, 2.88, 2.88, 2.88, 2.88]}, "guest_Voronoi_volume_A3": 14.2, "largest_move_of_the_host_A": 0.13, "guest_Bader_charge_e": -0.94}}], "at_the_boundary": [{"form": "in place of Ru, 0.8 Å from the plane (the roomiest site)", "such_places_per_nm2": 2.51, "r²SCAN": {"site_without_the_guest": {"neighbours": "3 Al at a mean 2.67 Å and 8 Ru at a mean 2.77 Å", "Voronoi_volume_A3": 15.0}, "guest_to_neighbours_A": {"Ru": [2.36, 2.36, 2.54, 2.54, 2.6, 2.6], "Al": [2.58, 2.77, 2.9, 3.05]}, "guest_Voronoi_volume_A3": 13.8, "largest_move_of_the_host_A": 0.48, "guest_Bader_charge_e": 0.33, "segregation_energy_eV": -2.22}}, {"form": "in place of Ru, 2.8 Å from the plane", "such_places_per_nm2": 2.51, "r²SCAN": {"site_without_the_guest": {"neighbours": "7 Ru at a mean 2.84 Å and 6 Al at a mean 2.62 Å", "Voronoi_volume_A3": 13.6}, "guest_to_neighbours_A": {"Ru": [2.47, 2.47, 2.55, 2.74, 3.02, 3.03, 3.04], "Al": [2.63, 2.64, 2.66, 2.67, 2.71, 2.72]}, "guest_Voronoi_volume_A3": 13.3, "largest_move_of_the_host_A": 0.3, "guest_Bader_charge_e": -0.27, "segregation_energy_eV": -0.47}}, {"form": "in place of Ru, 3.5 Å from the plane (the tightest site)", "such_places_per_nm2": 2.51, "r²SCAN": {"site_without_the_guest": {"neighbours": "8 Al at a mean 2.55 Å and 6 Ru at a mean 3.01 Å", "Voronoi_volume_A3": 12.9}, "guest_off_that_site_A": 0.35, "guest_to_neighbours_A": {"Ru": [2.47, 2.56, 2.92, 2.93], "Al": [2.52, 2.52, 2.69, 2.69, 2.7, 2.7, 2.72, 2.72]}, "guest_Voronoi_volume_A3": 13.4, "largest_move_of_the_host_A": 0.37, "guest_Bader_charge_e": -0.85, "segregation_energy_eV": 0.41}}], "lowest_form": {"segregation_energy_eV": {"r²SCAN": -2.22, "PBEsol": -2.23, "RPBE": -2.12}, "agreement": "The methods agree on the sign. In r²SCAN, PBEsol and RPBE the boundary binds the guest. They span 0.11 eV, or 5% of the largest."}, "cohesion": {"method": "The cell is parted at the weakest cut that was found for the clean boundary (others may be as weak) by 13 Å of vacuum, with a dipole correction, and relaxed. The change in the work of separation is the guest's energy on the faces less that in its lowest form at the boundary (Rice and Wang's measure), so a positive one strengthens it and a negative one embrittles it. This is ideal brittle parting, with no plasticity, and it matters only as far as the guest gathers there. r²SCAN relaxed 1 of the potential's forms on the faces.", "lab_check": "Too few measurements could be compared to pass or fail our changes to cohesion in conducting compounds. r²SCAN had the right sign for 0 of 2 guests that mechanical tests find to strengthen NiAl's boundaries, or for 2 of 2 with the guest left where the cut finds it. No other compound was checked.", "doubts": ["Some of these results are doubtful; see the notes after them."], "with_the_guest_in_its_lowest_form_on_or_just_under_either_face": {"form": "in place of Ru, 1.3 Å beneath the outermost plane of a face that ends in Al, though open to the vacuum", "r²SCAN": {"site_without_the_guest": {"neighbours": "8 Ru at a mean 2.69 Å and 3 Al at a mean 3.00 Å"}, "guest_to_neighbours_A": {"Ru": [2.45, 2.45, 2.48, 2.48, 2.5, 2.5], "Al": [2.92, 2.93, 3.17]}, "largest_move_of_the_host_A": 0.2, "guest_Bader_charge_e": 0.48, "change_in_work_function_eV": -0.06, "segregation_energy_eV": -3.1}, "change_in_work_of_separation_eV_per_guest": {"r²SCAN": -0.89, "PBEsol": -0.89, "RPBE": -0.86}, "at_this_coverage": {"r²SCAN": {"J_m2": -0.12, "percent_of_the_clean_work": -3.1}}, "agreement": "The methods agree on the sign. In r²SCAN, PBEsol and RPBE it lowers the work of separation of the boundary. They span 0.03 eV, or 3% of the largest."}, "with_the_guest_left_where_that_cut_finds_it": "the same form", "notes_on_the_results": {"doubts": ["In r²SCAN, on the faces, the cell without the guest is magnetic, which may be an artefact."]}}, "structure": {"about": "The lowest form at the boundary, relaxed in r²SCAN, in Å, from the guest outwards. The boundary is normal to z.", "cell": [[8.949, 0.0, 0.0], [0.0, 13.341, 0.0], [0.0, 0.0, 23.119]], "atoms": "Si 0.00 0.00 0.00; Ru 1.54 0.59 -1.69; Ru -1.54 0.59 -1.69; Ru -1.46 -2.02 -0.52; Ru 1.46 -2.02 -0.52; Al 0.00 0.21 2.58; Ru 1.48 1.81 1.14; Ru -1.48 1.81 1.14; Al 0.00 2.55 -1.09; Al 0.00 -1.38 -2.55; Al 0.00 -2.76 1.29; Ru 3.19 -0.20 0.27; Ru -3.19 -0.20 0.27; Ru 1.51 -1.83 3.00; Ru -1.51 -1.83 3.00; Al 2.99 0.29 2.63; Al -2.99 0.30 2.63; Al 0.00 1.27 -3.80; Al 3.01 2.52 -0.98; Al -3.02 2.52 -0.98; Al 0.00 3.91 1.30; Al 2.94 -1.41 -2.56; Al -2.94 -1.41 -2.56; Al 2.98 -2.76 1.24; Al -2.99 -2.76 1.24; Al 0.00 -4.15 -1.08; Ru 1.51 3.22 -3.07; Ru -1.51 3.22 -3.07; Al 0.00 2.86 3.76; Ru 1.48 0.91 4.42; Ru -1.48 0.91 4.42; Ru -1.48 -0.72 -4.49; Ru 1.48 -0.72 -4.49; Ru 4.47 0.54 -1.75; Ru -1.48 4.59 -0.51; Ru 1.48 4.59 -0.51; Ru 1.49 -3.42 -3.10; Ru -1.49 -3.42 -3.10; Al 2.96 1.26 -3.84; Al -2.96 1.26 -3.84; Ru 4.47 -2.20 -0.65; Al 2.93 3.98 1.31; Al -2.93 3.98 1.31; Ru 4.47 2.06 1.44; Al 0.00 -1.13 5.05; Ru 1.49 -4.82 1.19; Ru -1.49 -4.82 1.19; Al 2.91 -4.18 -1.09; Al -2.92 -4.18 -1.09; Al 0.00 -3.80 3.76; Al 3.01 2.87 3.73; Al -3.01 2.87 3.73; Ru 4.47 -1.77 2.93; Al 0.00 -2.77 -5.10; Al 0.00 5.25 -2.54; Ru 1.47 4.87 3.03; Ru -1.47 4.87 3.03; Al 2.99 -1.12 5.05; Al -2.99 -1.12 5.05; Al 3.00 -3.80 3.74; Al -3.00 -3.80 3.74; Ru 4.47 3.18 -3.05; Ru -1.49 1.93 -5.83; Ru 1.48 1.93 -5.83; Ru 4.47 -0.73 -4.47; Ru 4.47 0.92 4.46; Al 0.00 3.89 -5.07; Ru 4.47 4.60 -0.48; Ru 4.47 -3.42 -3.11; Al 0.00 -0.04 -6.50; Al -2.98 -2.76 -5.10; Al 2.98 -2.76 -5.10; Ru 1.48 -6.09 -1.83; Ru -1.48 -6.09 -1.83; Al 3.00 5.25 -2.52; Al -3.00 5.25 -2.52; Al 0.00 6.62 0.05; Al 0.00 -5.40 -3.85; Al 0.00 1.62 6.44; Ru 1.49 -3.09 5.72; Ru -1.50 -3.09 5.72; Ru 4.47 -4.82 1.19; Ru 1.50 3.59 5.70; Ru -1.50 3.59 5.70; Al 0.00 -6.39 2.63; Al 2.99 3.89 -5.07; Al -2.99 3.89 -5.07; Al 2.98 -0.04 -6.49; Al -2.99 -0.04 -6.49; Ru -1.49 -0.42 7.04; Ru 1.49 -0.42 7.04; Al -2.98 6.62 0.03; Al 2.98 6.62 0.03; Ru 4.47 4.88 2.99; Al 2.98 -5.41 -3.85; Al -2.98 -5.41 -3.85; Al 2.98 1.62 6.44; Al -2.98 1.62 6.44; Ru 1.49 -5.73 4.46; Ru -1.50 -5.73 4.46; Al 2.97 -6.41 2.62; Al -2.98 -6.41 2.62; Ru -1.49 -2.07 -7.09; Ru 1.49 -2.07 -7.09; Al 0.00 5.58 5.10; Ru -1.49 5.92 -4.49; Ru 1.49 5.92 -4.49; Ru 4.47 1.93 -5.83; Ru 1.49 -4.74 -5.85; Ru -1.49 -4.74 -5.85; Ru 4.47 -6.06 -1.83; Ru 4.47 -3.09 5.71; Al 0.00 -2.40 7.70; Ru 4.47 3.59 5.72; Al 2.99 5.57 5.08; Al -2.99 5.57 5.08; Al 0.00 -5.03 6.52; Al 0.00 2.62 -7.82; Ru 4.47 -0.42 7.05; Ru 4.47 -5.74 4.45; Ru 1.49 4.56 -7.11; Ru -1.49 4.56 -7.11; Al 2.98 -2.40 7.70; Al -2.98 -2.40 7.70; Ru 4.47 -2.06 -7.09; Ru 4.47 5.91 -4.49; Ru 1.49 0.65 -8.58; Ru -1.49 0.65 -8.58; Ru -4.47 -4.74 -5.85; Al 2.99 -5.03 6.52; Al -2.99 -5.03 6.52; Al 2.98 2.62 -7.82; Al -2.98 2.62 -7.82; Al 0.00 4.27 7.69; Al 0.00 -4.02 -7.84; Ru -1.49 2.29 8.43; Ru 1.49 2.29 8.43; Al 0.00 0.27 8.96; Al 0.00 -1.43 -8.94; Al 0.00 6.60 -6.47; Al 2.98 4.27 7.70; Al -2.98 4.27 7.70; Al 2.98 -4.02 -7.84; Al -2.98 -4.02 -7.84; Al 2.98 0.27 8.96; Al -2.98 0.27 8.96; Al 2.98 -1.43 -8.94; Al -2.98 -1.43 -8.94; Ru 4.47 4.56 -7.11; Ru 1.49 6.29 7.07; Ru -1.50 6.29 7.07; Ru 1.49 -4.31 8.55; Ru -1.49 -4.31 8.55; Ru 4.47 0.65 -8.58; Al 2.98 6.60 -6.47; Al -2.98 6.60 -6.47; Ru 4.47 2.29 8.43; Ru 1.49 -1.69 9.80; Ru -1.49 -1.69 9.80; Al 0.00 5.22 -8.93; Al 0.00 1.55 -10.32; Ru 4.47 6.29 7.07; Ru -1.49 -6.07 -8.51; Ru 1.49 -6.07 -8.51; Ru 4.47 -4.31 8.55; Ru 1.49 -3.23 -10.03; Ru -1.49 -3.23 -10.03; Al 2.98 5.22 -8.93; Al -2.98 5.22 -8.93; Al 2.98 1.55 -10.32; Al -2.98 1.55 -10.32; Al 0.00 3.01 10.46; Ru 4.47 -1.69 9.80; Ru -1.49 4.93 9.72; Ru 1.49 4.93 9.72; Al 0.00 -6.39 9.03; Ru 1.49 0.92 10.94; Ru -1.49 0.92 10.94; Ru 1.49 3.63 -10.37; Ru -1.49 3.63 -10.37; Al 0.00 -3.61 10.69; Al 2.98 3.01 10.46; Al -2.98 3.01 10.46; Ru 4.47 -6.07 -8.51; Ru 0.00 -1.05 -11.34; Ru 4.47 -3.23 -10.03; Al 2.98 -6.39 9.03; Al -2.98 -6.39 9.03; Al 0.00 -5.22 -10.24; Al 2.98 -3.61 10.69; Al -2.98 -3.61 10.69; Ru 2.98 -1.05 -11.34; Ru -2.98 -1.05 -11.34; Ru 4.47 4.93 9.72; Ru 4.47 0.92 10.94; Ru 4.47 3.63 -10.37; Al 2.98 -5.22 -10.24; Al -2.98 -5.22 -10.24; Ru 1.49 -5.74 11.04; Ru -1.49 -5.74 11.04; Al 0.00 5.55 -11.53; Al 2.98 5.55 -11.53; Al -2.98 5.55 -11.53; Ru 4.47 -5.74 11.04"}, "run_times": ["relaxations with the learned potential PET-MAD, which propose the guest's sites, 3 runs (128 to 204 atoms): 51 to 185 s each on 16 vCPUs (AMD EPYC, Intel Xeon).", "r²SCAN relaxation, 9 runs (128 to 204 atoms): 80 to 638 s each on 8 vCPUs (AMD EPYC, Intel Xeon).", "r²SCAN single point, with a search for lower electronic states, in the DFT code, 5 runs (128 to 204 atoms): 162 to 1,039 s each on 16 vCPUs (AMD EPYC).", "r²SCAN single point, with a search for lower electronic states, in the DFT code, 3 runs (128 to 204 atoms): 28 to 294 s each on one H200.", "PBEsol stresses of the perfect crystal, for its lattice, in the DFT code (2 atoms): 5 s on 16 vCPUs (AMD EPYC).", "PBEsol single point, with a search for lower electronic states, in the DFT code (128 atoms): 18 s on one H100.", "PBEsol single point, with a search for lower electronic states, in the DFT code, 3 runs (128 to 204 atoms): 17 to 41 s each on one H200.", "RPBE stresses of the perfect crystal, for its lattice, in the DFT code (2 atoms): 5 s on 16 vCPUs (AMD EPYC).", "RPBE single point, with a search for lower electronic states, in the DFT code, 3 runs (128 to 204 atoms): 18 to 46 s each on one H200.", "RPBE single point, with a search for lower electronic states, in the DFT code (128 atoms): 21 s on one H100.", "PBEsol single point, with a search for lower electronic states, in the DFT code (204 atoms): 368 s on 16 vCPUs (AMD EPYC).", "RPBE single point, with a search for lower electronic states, in the DFT code (204 atoms): 416 s on 16 vCPUs (Intel Xeon).", "r²SCAN relaxation, 3 runs (204 atoms): 2,120 to 2,306 s each on 16 vCPUs (AMD EPYC, Intel Xeon).", "r²SCAN single point, with a search for lower electronic states, in the DFT code (204 atoms): 2,362 s on 32 vCPUs (Intel Xeon).", "PBEsol single point, with a search for lower electronic states, in the DFT code (204 atoms): 438 s on 32 vCPUs (AMD EPYC).", "RPBE single point, with a search for lower electronic states, in the DFT code (204 atoms): 526 s on 32 vCPUs (AMD EPYC).", "r²SCAN single point, with a search for lower electronic states, in the DFT code, 3 runs (128 to 432 atoms): 35 to 188 s each on one H100.", "r²SCAN relaxation (432 atoms): 19 s on one H100."]}